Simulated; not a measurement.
{"formula": "BaMoO3", "space_group": "P4/mmm", "property": "lattice thermal conductivity", "of": {"temperature_K": 300}, "method": {"name": "harmonic phonons by finite displacements in r²SCAN+U", "program": "Our DFT code for the forces and phonopy 4.13 for the interpolation, with our own scripts for the force constants and sums", "known_error": "In our tests of r²SCAN, 11 of 136 crystals with a measured structure had an imaginary mode, and in 7 crystals whose lowest mode was at 20i to 73i cm⁻¹, VASP's lay within 9 cm⁻¹ of it."}, "notes": ["The electrons are smeared by 0.15 eV, which weakens any anomaly that comes from the Fermi surface.", "r²SCAN can invent an imaginary mode in a magnetic metal: in our test it gave a stable ferromagnet (hcp Co) a large one, in two programs.", "The k-points can move a metal's low modes far: in our tests a denser mesh raised one by half in one metal, and made a large imaginary one real in another.", "The spectrum is that of this magnetic state, and weak moments that the real metal lacks could hide an instability.", "The remaining notes are on the crystal's structure and ground state.", "r²SCAN+U can choose the wrong magnetic order, or give one to a crystal that really has none.", "With a U, an order of the d orbitals can distort a crystal far more than it really does."], "caution": "Some of these results are doubtful; see the notes after them.", "values": {"conductivity_W_per_m_K": null}, "structure": {"cell": {"a": 4.133, "c": 3.968}, "sites": [["Ba", "1a", 0, 0, 0], ["Mo", "1d", 0.5, 0.5, 0.5], ["O", "1c", 0.5, 0.5, 0], ["O", "2e", 0, 0.5, 0.5]], "relaxed_in": "r²SCAN+U (U = 2.7 eV on Mo)", "starting_structure": "a calculated one from the Materials Project"}, "ground_state": {"method": "r²SCAN+U", "program": "our DFT code", "energy_above_hull_meV_per_atom": 20, "magnetic_order": "antiferromagnetic"}, "notes_on_the_results": {"notes": ["No conductivity was calculated, since the Boltzmann equation needs every phonon to be real.", "There are imaginary modes at 3 of the 6 wavevectors that were calculated. The lowest calculated mode is 1751i cm⁻¹ at A. It has 100% of its kinetic energy on O. O moves furthest. So the crystal, as calculated, would distort at 0 K.", "With a Hubbard U, so large an imaginary mode probably means that the electrons' calculated state is itself unstable, or nearly so, to an order of charges or orbitals that its cell or symmetry leaves out. It then doesn't show that the real crystal distorts. So none of its frequencies counts as a value.", "Its d or f orbitals are ordered, and how its modes split depends on which of their states the search found.", "The remaining notes are on the crystal's structure and ground state.", "The crystal's relaxation began in space group Pm-3m with 5 atoms in the primitive cell, and didn't keep that symmetry.", "The crystal lies 20 meV per atom above another structure of this formula, one built by analogy with a form of SrMoO₃, in space group P4/mmm too but with its atoms arranged differently.", "Against the structure on which the magnetic orders were first compared, the lowest one's relaxation strains the crystal by up to 2.9%.", "The crystal comes out as a metal with its U, which suits insulators: a U favours moments, and an order of charges or orbitals that would open a gap can be missed."]}, "run_times": {"this_property": ["Our DFT code, r²SCAN+U single point, 21 runs (spin-polarised): from 16 s (10 atoms, 720 k-points) to 12 min (20 atoms, 360 k-points) on 16 vCPUs, summing to 56 min.", "phonopy, phonon spectrum and thermal properties from given force constants (5 atoms): 1 s on 4 vCPUs (Intel Xeon).", "phonopy, phonon density of states from given force constants (5 atoms): 1 s on 4 vCPUs (Intel Xeon).", "Together these used 15 vCPU-hours."]}}